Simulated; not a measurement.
{"formula": "Ra2Ru7O18", "space_group": "P-1", "property": "Mössbauer parameters", "of": {"nucleus": "99Ru"}, "method": {"name": "r²SCAN", "program": "dft", "known_error": "In our tests its isomer shifts missed 11 measured ones by 0.06 mm/s on average, of a range of 1.9."}, "notes": ["The parameters are for atoms at rest. Velocities are for the γ ray of 89.4 keV. The coupling is eQVzz, for the excited level's tabulated quadrupole moment Q of +231 mb (Stone, IAEA, INDC(NDS)-0833, 2021). A site's number counts its element's sites in the structure's order.", "The hyperfine field rests on the calculated magnetic order, leaves out its orbital and dipolar parts, which can be as large, and isn't given as a value. In our tests on two oxides, with parallel spins, it was 0.9 and 2.9 times the measured one.", "The isomer shift is against Ru metal, from the density at the nucleus by a straight line that is fitted to the measured shifts of 11 sites. Four of those are complex ions, which we calculated in salts of our own choice. We haven't compared this nucleus's calculated couplings with measured ones.", "The gradients are those of the magnetic state, whose order, uneven filling of the orbitals or slight distortion can give a site a gradient or an asymmetry that the structure's symmetry forbids.", "The gradient at Ru depends on how its open d shell is filled, which spin–orbit coupling, left out here, can change. In our tests on four salts of Fe with nearly degenerate d orbitals, the splittings were mostly 1.6 to 3 times too large.", "The remaining notes are on the crystal's structure and ground state.", "Nearly all the compounds of Ra from which the hull is built are copies of like elements' compounds, so a missing competing phase is likelier than usual.", "The magnetic orders were compared without spin–orbit coupling, which is strong on Ru, and can change which is lowest.", "r²SCAN can choose the wrong magnetic order, or give one to a crystal that really has none."], "caution": "The crystal's structure or ground state is in some doubt; see the notes after the results.", "structure": {"cell": {"a": 6.839, "b": 7.191, "c": 7.563, "alpha": 93.68, "beta": 93.87, "gamma": 115.42}, "sites": [["Ra", "2i", 0.3184, 0.6899, 0.1283], ["Ru", "1a", 0, 0, 0], ["Ru", "2i", 0.1764, 0.3825, 0.6977], ["Ru", "2i", 0.1939, 0.8741, 0.6806], ["Ru", "2i", 0.3927, 0.2772, 0.3827], ["O", "2i", 0.0839, 0.7685, 0.4462], ["O", "2i", 0.0865, 0.265, 0.9112], ["O", "2i", 0.0996, 0.5992, 0.7655], ["O", "2i", 0.1038, 0.1327, 0.2513], ["O", "2i", 0.2668, 0.9907, 0.9235], ["O", "2i", 0.2867, 0.1714, 0.6093], ["O", "2i", 0.3187, 0.511, 0.4854], ["O", "2i", 0.476, 0.5607, 0.8066], ["O", "2i", 0.4867, 0.9088, 0.6637]], "relaxed_in": "r²SCAN", "starting_structure": "a guess, made by putting other elements into another crystal's structure, with its cell estimated from like compounds, by learned potentials and a fit to DFT's volumes"}, "values": {"sites": {"Ru1": {"isomer_shift_mm_per_s": -0.2, "quadrupole_coupling_mm_per_s": 1.06, "Vzz_1e21_V_per_m2": 13.7, "asymmetry": 0.68, "Vzz_axis": "towards a neighbouring O", "contact_hyperfine_field_T": null}, "Ru2": {"isomer_shift_mm_per_s": -0.01, "quadrupole_coupling_mm_per_s": -0.33, "Vzz_1e21_V_per_m2": -4.2, "asymmetry": 0.3, "Vzz_axis": "towards a neighbouring O", "contact_hyperfine_field_T": null}, "Ru3": {"isomer_shift_mm_per_s": -0.17, "quadrupole_coupling_mm_per_s": -0.32, "Vzz_1e21_V_per_m2": -4.14, "asymmetry": 0.73, "Vzz_axis": "at 49° to its shortest bond (to O)", "contact_hyperfine_field_T": null}, "Ru4": {"isomer_shift_mm_per_s": -0.1, "quadrupole_coupling_mm_per_s": -0.31, "Vzz_1e21_V_per_m2": -4.04, "asymmetry": 0.79, "Vzz_axis": "towards a neighbouring O", "contact_hyperfine_field_T": null}}, "mean_isomer_shift_mm_per_s": -0.11}, "ground_state": {"method": "r²SCAN", "program": "dft", "energy_above_hull_meV_per_atom": 0, "magnetic_order": "antiferromagnetic"}, "notes_on_the_results": {"notes": ["At Ru1 the calculation gives a contact hyperfine field of size 33.8 T.", "At Ru2 the calculation gives a contact hyperfine field of size 41.6 T.", "At Ru3 the calculation gives a contact hyperfine field of size 26.0 T.", "At Ru4 the calculation gives a contact hyperfine field of size 39.8 T.", "By Löwdin's projections, Ru1's d orbitals hold 6.20 electrons, and dxy + dx²−y² − (dxz + dyz)/2 − dz² is +0.53, with z along the axis of Vzz; Ru2's d orbitals hold 6.08 electrons, and dxy + dx²−y² − (dxz + dyz)/2 − dz² is −0.01, with z along the axis of Vzz; Ru3's d orbitals hold 6.17 electrons, and dxy + dx²−y² − (dxz + dyz)/2 − dz² is −0.04, with z along the axis of Vzz. These counts move charge from anions to cations, so they compare only between sites with like neighbours, and to about 0.03 electron. A positive imbalance makes Vzz more positive, but uneven p orbitals, which aren't counted, often outweigh it.", "The remaining notes are on the crystal's structure and ground state.", "A non-collinear magnetic order, of which none was calculated, is likely to be lower.", "The ground state's band edges weren't searched for again with spin–orbit coupling, so its gap with that may be too wide.", "Without a U, the gap in r²SCAN of a compound with moments on an open d shell can be several times too narrow."]}, "run_times": {"this_property": ["r²SCAN single point with electric field gradients (54 atoms, 72 k-points, spin-polarised): 4.8 min on 16 vCPUs (Intel Xeon).", "r²SCAN single point (54 atoms, 72 k-points, spin-polarised): 6.0 min on 16 vCPUs (Intel Xeon).", "Together these used 2.9 vCPU-hours."]}}